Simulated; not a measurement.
{"formula": "Y2In3Ge", "space_group": "Pmm2", "property": "optical response and colour of a metal", "method": {"name": "r²SCAN", "program": "dft", "known_error": "In our tests on 21 metals, its reflectance near 633 nm missed the measured one by 4 percentage points in the median, but by 19 to 28 in copper, TiN and AuAl₂, and in an earlier test by 38 in VN."}, "notes": ["The spectrum is that of independent particles, without local fields or spin–orbit coupling. The free electrons' damping isn't calculated, but taken as 0.1 eV. The transitions between bands are smeared by 0.1 eV, and their lifetimes, which would smooth peaks and dips, are left out.", "A reflectance is a flat surface's at normal incidence, and the colour is that of its mirror reflection in daylight. They and ε are means over polarisations. The film is free-standing and has that mean ε, and the sunlight is AM1.5G. The sphere is far smaller than the wavelength, and a value for a range is a mean over photon energy.", "The lowest plasmon is taken as the first energy at which ε₁ rises through zero with an ε₂ under 2, or under 5 if that zero is sharp. The strongest peak of energy loss can lie far higher. Over 8 eV ε₁ often grazes zero, so the plasmon can be many eV wide, and another zero could have counted. Its energy hasn't been tested against measurement."], "values": {"unscreened_plasma_energy_of_free_electrons_eV": 3.93, "least_unscreened_plasma_energy_over_polarisations_eV": 3.77, "polarisation_of_plasmon_and_onset": "none, as they are those of the mean ε", "lowest_plasmon_eV": 13.05, "interband_onset_eV": null, "reflectance_percent": {"450 nm": 56, "550 nm": 58, "633 nm": 59, "650 nm": 59}, "permittivity_at_633_nm": {"ε1": -2.7, "ε2": 24}, "interband_ε2": {"0.5 eV": 67, "0.75 eV": 34, "1 eV": 32, "1.25 eV": 32, "1.5 eV": 32, "2 eV": 23, "3 eV": 15, "5 eV": 6.6}, "plasmonic_quality_−ε1/ε2_at_633_nm": 0.11, "colour_CIELAB": {"L*": 81, "a*": 0, "b*": 2, "C*": 2}, "sunlight_absorbed_by_an_opaque_piece_percent": 40, "daylight_through_a_10_nm_film_percent": 20, "width_of_hyperbolic_range_eV": 0.0, "absorption_of_a_small_sphere_in_water_um2_per_um3": {"400 to 700 nm": 14, "700 to 1350 nm": 4.5}, "mean_interband_ε2_from_800_to_2500_nm": 37}, "structure": {"cell": {"a": 3.899, "b": 4.717, "c": 8.047}, "sites": [["Y", "1a", 0, 0, 0], ["Y", "1b", 0, 0.5, 0.4613], ["In", "1c", 0.5, 0, 0.3112], ["In", "1c", 0.5, 0, 0.6529], ["In", "1d", 0.5, 0.5, 0.8283], ["Ge", "1d", 0.5, 0.5, 0.1563]], "relaxed_in": "r²SCAN", "starting_structure": "a guess, made by putting other elements into a structure that a learned potential had relaxed, and scaling its cell"}, "ground_state": {"method": "r²SCAN", "program": "dft", "energy_above_hull_meV_per_atom": 195, "magnetic_order": "none"}, "notes_on_the_results": {"notes": ["The free electrons' plasma energy is 3.93 eV (3.8 along a, 4.2 along b and 3.8 along c). The mean ε₁ first rises through zero at 0.97 eV, but with an ε₂ of 34 that is too damped to count as a plasmon. The lowest zero that is sharp, or has little loss, is the plasmon at 13.05 eV.", "The mean ε₂ of the transitions between bands is already over 1 at 0.3 eV, the lowest energy that is looked at, so no onset is given. A clear window, in which it stays under 1 just above the plasmon, is looked for only where the plasmon lies under 5 eV.", "At 633 nm, depending on the polarisation, it reflects 59% along a, 60% along b and 57% along c, a contrast of 4 points by the unrounded values.", "The absorption of a small sphere of it in water has no strong, clear peak between 0.5 and 5 eV, but rises to 61 μm² per μm³ by 5 eV. The sphere's plasmon needs ε₁ near −3.5 and a small ε₂.", "From 4.92 eV to 5.36 eV, ε₁ is negative for one polarisation and positive for another, and that is the widest of several such stretches. But to count as hyperbolic it has to be larger in size than ε₂ in both, and no such range is 0.05 eV wide. Within that stretch it comes nearest at 5.12 eV, where ε is 0.40 + 6.6i along a, −7.2 + 6.3i along b and −6.7 + 6.5i along c."]}, "run_times": {"this_property": ["r²SCAN single point with independent-particle optics (6 atoms, 392 k-points, 196-point k-mesh for the optics, 91 bands, k·p interpolation between the k-points): 59 s on 4 vCPUs (AMD EPYC)."]}}